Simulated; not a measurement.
{"formula": "Ca12Ag6Sn", "space_group": "Im-3", "property": "optical response and colour of a metal", "method": {"name": "r²SCAN", "program": "dft", "known_error": "In our tests on 21 metals, its reflectance near 633 nm missed the measured one by 4 percentage points in the median, but by 19 to 28 in copper, TiN and AuAl₂, and in an earlier test by 38 in VN."}, "notes": ["The spectrum is that of independent particles, without local fields or spin–orbit coupling. The free electrons' damping isn't calculated, but taken as 0.1 eV. The transitions between bands are smeared by 0.1 eV, and their lifetimes, which would smooth peaks and dips, are left out.", "A reflectance is a flat surface's at normal incidence, and the colour is that of its mirror reflection in daylight. They and ε are means over polarisations. The film is free-standing and has that mean ε, and the sunlight is AM1.5G. The sphere is far smaller than the wavelength, and a value for a range is a mean over photon energy.", "r²SCAN puts the filled d bands of Ag too high, so any transitions from them begin too low, in a true metal by some tenths of an eV.", "The lowest plasmon is taken as the first energy at which ε₁ rises through zero with an ε₂ under 2, or under 5 if that zero is sharp. The strongest peak of energy loss can lie far higher. Over 8 eV ε₁ often grazes zero, so the plasmon can be many eV wide, and another zero could have counted. Its energy hasn't been tested against measurement."], "structure": {"cell": {"a": 10.485}, "sites": [["Ca", "24g", 0, 0.1823, 0.2912], ["Ag", "12e", 0.1296, 0, 0.5], ["Sn", "2a", 0, 0, 0]], "relaxed_in": "r²SCAN", "starting_structure": "a calculated one from the Alexandria database"}, "values": {"unscreened_plasma_energy_of_free_electrons_eV": 1.81, "lowest_plasmon_eV": 10.11, "interband_onset_eV": null, "reflectance_percent": {"450 nm": 60, "550 nm": 61, "633 nm": 59, "650 nm": 60}, "permittivity_at_633_nm": {"ε1": -6.7, "ε2": 12}, "interband_ε2": {"0.5 eV": 100, "0.75 eV": 61, "1 eV": 30, "1.25 eV": 18, "1.5 eV": 14, "2 eV": 11, "3 eV": 4.3, "5 eV": 2.8}, "plasmonic_quality_−ε1/ε2_at_633_nm": 0.57, "colour_CIELAB": {"L*": 82, "a*": -2, "b*": 1, "C*": 3}, "sunlight_absorbed_by_an_opaque_piece_percent": 36, "daylight_through_a_10_nm_film_percent": 38, "absorption_of_a_small_sphere_in_water_um2_per_um3": {"400 to 700 nm": 37, "700 to 1350 nm": 7.3}, "mean_interband_ε2_from_800_to_2500_nm": 41}, "ground_state": {"method": "r²SCAN", "program": "dft", "energy_above_hull_meV_per_atom": 55, "magnetic_order": "none"}, "notes_on_the_results": {"notes": ["The mean ε₁ first rises through zero at 0.26 eV, but with an ε₂ of 131 that is too damped to count as a plasmon. The lowest zero that is sharp, or has little loss, is the plasmon at 10.11 eV.", "Up to 8 eV, the mean ε₂ of the transitions between bands has a local peak of 3.4 at 5.8 eV. It is already over 1 at 0.3 eV, the lowest energy that is looked at, so no onset is given. A clear window, in which it stays under 1 just above the plasmon, is looked for only where the plasmon lies under 5 eV.", "Between 0.5 and 5 eV, a small sphere of it in water absorbs with its most prominent peak at 3.72 eV, where its cross-section for each volume is 115 μm² per μm³ and ε is −2.2 + 2.9i. The sphere's plasmon needs ε₁ near −3.5 and a small ε₂."]}, "run_times": {"this_property": ["r²SCAN single point with independent-particle optics (19 atoms, 5×5×5 k-mesh, 340 bands, k·p interpolation between the k-points): 3.6 min on 4 vCPUs (Intel Xeon)."]}}